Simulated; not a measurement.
{"property": "capture of carriers at a defect's level", "host": "wurtzite GaN", "formula": "GaN", "space_group": "P6_3mc", "defect": "Be on a site of Ga next to F on a site of N", "symbol": "Be_Ga–F_N", "level": "(0/-1)", "series": ["Capture at the levels of Be_Ga–F_N in wurtzite GaN", "Capture at the (0/-1) level of Be_Ga in wurtzite GaN, alone and with a neighbouring defect", "Capture at the (0/-1) level of F_N in wurtzite GaN, alone and with a neighbouring defect"], "method": "Every value is calculated by DFT, and not measured, in our plane-wave PAW DFT code. Each is under its method's name: the screened hybrid HSE06; DD-r²SCAN, which is r²SCAN with a share of 1/ε∞ = 0.184 of unscreened exact exchange; the middle-range hybrid HISS; or plain r²SCAN, whose gap is too narrow. The cell has 156 sites, on r²SCAN's lattice, with one mean-value k-point and smooth cutoffs centred on 510 eV (HSE06 and HISS) and 570 eV (DD-r²SCAN and r²SCAN). Each charge's start came from a search of many sites, shapes and spins in r²SCAN and HSE06, on an earlier build. HSE06 relaxed those starts. To find two states that a downhill path joins, one charge's structure is then given the other charge and relaxed. Each method relaxed both states at those spins, and followed each along the line through the minima, with closed shells kept unpolarised. Lower electronic states were searched for at both minima's structures, and not at the other points. The points take a looser SCF tolerance than the default, which moved a test's energy by under 0.2 meV. Where the carrier leaves its orbital on the defect, the difference of the two curves is extended as a straight line. Levels have Kumagai and Oba's correction (Phys. Rev. B 89, 195205), and count from that method's own band edges. The ions beyond the cell are added, as a second vibration that a point charge displaces, to the relaxation energies, Huang–Rhys factors, light, barriers and cross-sections. Cross-sections follow Alkauskas, Yan and Van de Walle (Phys. Rev. B 90, 075202), on each method's anharmonic curves. All take HSE06's electron–phonon coupling with the bands within 26 meV of the edge, uncorrected for the cell's charge, and a point charge's Sommerfeld factor at HSE06's harmonic mean mass. That analysis is by our own code. There is no spin–orbit coupling, dispersion term, vibrational entropy or narrowing of the gap by vibrations.", "lab_check": {"result": "This kind missed most of the marks that were set before it was compared with measurements. Only its levels passed. The figures are HSE06's, mostly for Si, Ge and GaN, and no gate oxide or silicon nitride was checked.", "levels": "Passed in HSE06 and DD-r²SCAN, and missed in the other two. 55 of 57 were found, and missed by 0.13 eV on average (10% of the gap), and by up to 0.67. DD-r²SCAN's missed by 0.13, HISS's by 0.18 and r²SCAN's by 0.28. Differences within a host missed by 0.14 eV, which is 90% of their mean size, though those over 0.2 eV had the right sign in 93% of pairs. The only three in oxides (Ga₂O₃ and ZnO) were all about 0.4 eV too shallow (34 to 71% of their depth). HSE06's gaps of GaN and AlN are 8% too narrow, and the other hybrids' 5 to 16% too wide. Oxides' gaps may be further off.", "relaxation_energies": "Missed. 20 were too large by 0.17 eV on average (53% of the measured mean), as an offset and not a factor, and the other hybrids' were larger still. In GaN about 0.07 eV of that comes from how the measured ones are defined. Changes within a host were good to 28%, and those over 0.1 eV had the right sign in 96% of pairs. Ten phonon energies were 37% too low, largely as they leave out the ions beyond the cell.", "light": "Missed. All 16 energies were too low, by 0.45 eV on average (17%; DD-r²SCAN's missed by 12% and HISS's by 11%) and by up to 1.3 in ZnO, though changes over 0.2 eV within a host all had the right sign. Ten widths in GaN were within 11% on average, but their order was unreliable.", "cross_sections": "Missed badly. 30 of 44 got a value. The 16 that release under three times their relaxation energy were off by a median factor of 10, and by up to 10⁵. The other 14 were off by a median factor of about 6,000, and by up to 10¹⁰ or more, nearly all too low, as were all 7 at attractive centres.", "barriers": "Missed. The cross-sections' own had a value for only 11, which missed by 0.02 eV on average, or as much as their size. Of the 16 classical barriers on the curves, 8 were under 0.1 eV, and the rest were 0.12 to 2.3 eV. So a high barrier or a small cross-section here doesn't show that the real capture is slow."}, "known_error": "A random sample, of 69 levels of 25 defects, was repeated in HSE06 in a cell about twice as large, at one k-point. In gaps over 2 eV the levels moved by 0.3% of the gap on average, the relaxation energies by 1.5% of their mean and the barriers by 5% of theirs. In narrower gaps those were 1.3%, 7% and 27%, the last mostly in a few cases. Cross-sections typically moved under twofold, but at worst by over 10⁵ (in Ge). By the later, fuller set of those repeats, about one in nine distances between the minima, and one in seven Huang–Rhys factors, moved by 10% or more. Searching 26 crossings in all coordinates changed their barriers by about 20% of their mean, and lowered 5 by over 0.1 eV. In a small cell, VASP's HSE06 repeated 172 sums of the two relaxation energies to 0.3% of their mean in the wider gaps, and to 0.5% in the narrower. In one more it ended in another electronic state, and was 55% higher. A barrier that rests on an extended curve is rough. Searching 61 defects again, with three times the random moves, found a lower state at 7 of their 183 stable charges (4%).", "definitions": "Q is the mass-weighted distance along the straight line from the higher charge's minimum (x = 0) to the lower's (x = 1). A charge's relaxation energy is its energy at the other's structure above its own minimum. Its phonon energy is from the cell's curvature along Q about that minimum, and its Huang–Rhys factor counts the phonons in its relaxation. A barrier on the curves is the least classical energy at which the two states meet, with the carrier at its band's edge. Tunnelling or a crossing off the line can make a real activation energy far lower, and a repulsive centre's field adds to it. Marcus's is (released − λ)²/4λ, for the mean relaxation energy λ, where the two are within twofold. A capture is inverted if it releases more than the final charge's relaxation energy. Light's energies are vertical ones, between the level and that band's edge. They're given where they lie in the gap and both charges keep the carrier on the defect, and don't show that it glows. A width is at half height, for a Gaussian. It takes one vibration along the line for all those in the cell, and so is narrower than they would give wherever soft and stiff ones both take part. A cross-section is for direct capture by many phonons alone, into one final structure, and is the coefficient over √(3kT/m), with the density-of-states mass. It leaves out capture through excited or hydrogen-like states, other vibrations, Auger capture and light, so a real one can be far larger. The carrier is taken to be in its band, though many oxides trap holes by themselves. A host's atom between the sites, with an empty site beside it, has sometimes just swung aside by about 1 Å, with its bonds whole. A small v is a vacancy.", "notes_with_values_in_HSE06_unless_they_name_another_method": ["Some of these results are doubtful; see the notes after them."], "band_gap_eV": {"HSE06": 3.21, "DD-r²SCAN": 3.69, "HISS": 4.06, "r²SCAN": 2.36}, "level_above_valence_band_eV": {"HSE06": 2.69, "DD-r²SCAN": 2.94, "HISS": 3.14, "r²SCAN": 2.12}, "distance_between_the_minima_u½Å": {"HSE06": 3.58, "DD-r²SCAN": 3.59, "HISS": 3.75, "r²SCAN": 3.57}, "longest_move_of_an_atom_Å": {"HSE06": 0.31, "DD-r²SCAN": 0.31, "HISS": 0.33, "r²SCAN": 0.3}, "part_of_each_relaxation_energy_from_ions_beyond_the_cell_eV": 0.14, "states": [{"charge": 0, "net_spin_μB": 1, "structure_in_HSE06": "One Be lies on a 4-fold site of Ga, with 1 F at 1.74 Å and 3 N at 1.75 to 1.80 Å. One F lies 0.60 Å from a 4-fold site of N, with 1 Be at 1.74 Å, 3 Ga at 2.05 to 2.45 Å and 1 N at 2.64 Å. Those two atoms are 1.74 Å apart.", "relaxation_energy_eV": {"HSE06": 1.13, "DD-r²SCAN": 1.16, "HISS": 1.27, "r²SCAN": 1.05}, "phonon_energy_meV": {"HSE06": 23, "DD-r²SCAN": 24, "HISS": 24, "r²SCAN": 22}, "Huang_Rhys_factor": {"HSE06": 44.0, "DD-r²SCAN": 45.0, "HISS": 49.0, "r²SCAN": 43.0}}, {"charge": -1, "net_spin_μB": 0, "structure_in_HSE06": "One Be lies 0.31 Å from a 4-fold site of Ga, with 1 F at 1.62 Å and 3 N at 1.75 to 1.83 Å. One F lies 0.89 Å from a 4-fold site of N, with 1 Be at 1.62 Å, 3 Ga at 1.98 to 2.51 Å and 2 N at 2.52 to 2.53 Å. Those two atoms are 1.62 Å apart.", "relaxation_energy_eV": {"HSE06": 0.98, "DD-r²SCAN": 1.04, "HISS": 1.17, "r²SCAN": 0.86}, "phonon_energy_meV": {"HSE06": 28, "DD-r²SCAN": 29, "HISS": 29, "r²SCAN": 28}, "Huang_Rhys_factor": {"HSE06": 31.0, "DD-r²SCAN": 32.0, "HISS": 37.0, "r²SCAN": 27.0}}], "electron_capture": {"reaction": "Be_Ga–F_N(0) + e⁻ → Be_Ga–F_N(-1)", "centre": "neutral", "energy_released_eV": {"HSE06": 0.52, "DD-r²SCAN": 0.75, "HISS": 0.92, "r²SCAN": 0.24}, "barrier_on_the_curves_eV": {"HSE06": 0.07, "DD-r²SCAN": 0.03, "HISS": 0.02}, "Marcus's_barrier_eV": {"HSE06": 0.07, "DD-r²SCAN": 0.03, "HISS": 0.02, "r²SCAN": 0.13}, "absorbed_light_that_frees_the_carrier_eV": {"HSE06": 1.65, "DD-r²SCAN": 1.91, "HISS": 2.18, "r²SCAN": 1.29}, "direct_multiphonon_cross_section_at_300_K_cm²": {"HSE06": 1.7e-14, "DD-r²SCAN": 1e-13, "HISS": 1.5e-13, "r²SCAN": 6.3e-16}, "its_range_among_the_hybrids_in_decades": 0.9, "in_HSE06": {"coupling_eV_per_u½Å": 0.15, "coupling_taken_at": "Be_Ga–F_N(-1)", "Sommerfeld_factor_at_300_K": 1.0, "coefficient_at_300_K_cm³_per_s": 4.4e-07, "cross_section_cm²": {"150 K": 7.4e-15, "450 K": 2.3e-14}, "its_activation_energy_near_300_K_eV": 0.02}}, "hole_capture": {"reaction": "Be_Ga–F_N(-1) + h⁺ → Be_Ga–F_N(0)", "centre": "attractive", "energy_released_eV": {"HSE06": 2.69, "DD-r²SCAN": 2.94, "HISS": 3.14, "r²SCAN": 2.12}, "barrier_rests_on_an_extended_curve_in": "DD-r²SCAN, HISS and r²SCAN", "Marcus's_barrier_eV": {"HSE06": 0.63, "DD-r²SCAN": 0.77, "HISS": 0.76, "r²SCAN": 0.36}, "emitted_light_eV": {"HSE06": 1.56, "DD-r²SCAN": 1.78, "HISS": 1.87, "r²SCAN": 1.07}, "its_width_at_0_K_eV": {"HSE06": 0.46, "DD-r²SCAN": 0.47, "HISS": 0.48, "r²SCAN": 0.44}, "doubts_on_the_cross_section": "An attractive centre often captures much faster through its hydrogen-like states.", "direct_multiphonon_cross_section_at_300_K_cm²": {"HSE06": 4.3e-21, "DD-r²SCAN": 9.1e-23, "HISS": 5e-23, "r²SCAN": 4.3e-18}, "its_range_among_the_hybrids_in_decades": 1.9, "in_HSE06": {"coupling_eV_per_u½Å": 0.031, "coupling_taken_at": "Be_Ga–F_N(-1)", "Sommerfeld_factor_at_300_K": 12.0, "coefficient_at_300_K_cm³_per_s": 4.3e-14, "cross_section_cm²": {"150 K": 3.4e-22, "450 K": 4.5e-20}, "its_activation_energy_near_300_K_eV": 0.13}}, "agreement_between_methods": {"the_level_lies": {"in the gap's upper half": "HSE06, DD-r²SCAN, HISS and r²SCAN"}, "the_lower_barrier_on_the_curves_is": {"the electron's": "HSE06, DD-r²SCAN, HISS and r²SCAN"}, "the_electron's_capture_is": {"not inverted": "HSE06, DD-r²SCAN, HISS and r²SCAN"}, "the_hole's_capture_is": {"inverted": "HSE06, DD-r²SCAN, HISS and r²SCAN"}, "range_of_λ_among_the_hybrids_as_percent_of_its_mean": 15}, "atoms_in_HSE06": {"orbital_that_takes_the_carrier": "By Löwdin's projections at x = 0.5 and one k-point, which can make like atoms differ, it has 25% on Ga3 (mostly p), 24% on Ga2 (mostly p), 6% on F1 (mostly p), 6% on N9 (mostly p) and 6% on N8 (mostly p), and 8% on the half of the atoms that is furthest from the defect.", "bonds_and_near_distances_that_change_most_Å_from_0_to_-1": ["Ga2–Ga3 3.207 → 2.704", "Be1–F1 1.742 → 1.621", "Ga2–N4 1.941 → 2.058", "Ga3–N5 1.946 → 2.060", "Ga1–F1 2.052 → 1.977", "Ga2–N6 1.924 → 1.983"], "columns": "atom | place at x = 0, in Å from the defect's middle | move to x = 1, in Å | moments at x = 0 and 1, in μB | Bader charges likewise", "nearest_atoms": ["Be1 | -0.67 0.36 0.41 | -0.04 0.02 -0.04 | 0.01 0.00 | 1.73 1.73", "F1 | 0.67 -0.36 -0.41 | -0.25 0.10 -0.15 | 0.10 0.00 | -0.92 -0.92", "N1 | -0.51 1.99 -0.20 | -0.03 0.04 0.00 | 0.00 0.00 | -1.82 -1.81", "N2 | -1.99 -0.60 -0.21 | -0.06 0.01 0.00 | 0.00 0.00 | -1.82 -1.81", "N3 | -0.46 0.24 2.19 | 0.00 0.00 -0.01 | 0.00 0.00 | -1.81 -1.80", "Ga1 | 1.10 -0.67 -2.40 | -0.01 0.01 0.01 | 0.03 0.00 | 1.71 1.72", "Ga2 | 2.82 0.19 0.44 | -0.12 -0.22 -0.02 | 0.19 0.00 | 1.48 1.20", "Ga3 | 1.23 -2.59 0.44 | 0.13 0.22 -0.02 | 0.22 0.00 | 1.42 1.19", "N4 | 2.72 2.00 -0.23 | -0.02 -0.08 0.02 | 0.01 0.00 | -1.68 -1.67", "N5 | -0.40 -3.40 -0.23 | 0.06 0.06 0.01 | 0.01 0.00 | -1.67 -1.67", "N6 | 2.74 0.23 2.37 | 0.01 0.00 0.02 | 0.04 0.00 | -1.68 -1.69", "N7 | 1.15 -2.54 2.37 | 0.01 0.00 0.02 | 0.04 0.00 | -1.68 -1.69", "N8 | 4.38 -0.71 -0.26 | 0.05 -0.02 0.00 | 0.06 0.00 | -1.68 -1.69", "N9 | 2.78 -3.50 -0.26 | 0.04 -0.03 0.00 | 0.06 0.00 | -1.68 -1.69"]}, "curves_in_HSE06": {"columns": "x | Q in u½Å | the cell's energy in eV above its own minimum, of Be_Ga–F_N(0) | of Be_Ga–F_N(-1). Brackets mark a point that the curve leaves out, as one charge's electrons are changing their state there or before it, and a dash one that wasn't obtained.", "points": ["-2.36 | -8.42 | 2.644 | –", "-1.94 | -6.93 | 1.579 | –", "-0.95 | -3.41 | 0.430 | (1.641)", "-0.40 | -1.41 | 0.112 | (1.259)", "0.00 | 0.00 | 0.000 | 0.837", "0.25 | 0.89 | 0.055 | 0.534", "0.50 | 1.79 | 0.229 | 0.263", "0.75 | 2.68 | 0.535 | 0.072", "1.00 | 3.58 | 0.984 | 0.000", "1.36 | 4.85 | 1.885 | 0.175", "1.65 | 5.89 | 2.863 | 0.631", "1.93 | 6.92 | (3.950) | 1.437", "2.21 | 7.90 | – | 2.650"]}, "host_crystal": {"primitive_cell_Å": ["3.1839 0.0000 0.0000", "-1.5920 2.7574 0.0000", "0.0000 0.0000 5.1846"], "supercell_matrix": [[3, -1, 1], [-2, -3, 2], [1, -2, -2]], "nearest_image_Å": 12.6, "means_over_directions_in_r²SCAN": {"optical_permittivity": 5.43, "static_permittivity": 9.95, "mean_longitudinal_optical_phonon_meV": 91}, "masses_of_one_band_and_valley_in_HSE06": {"electron": {"density_of_states": 0.2, "harmonic_mean": 0.2}, "hole": {"density_of_states": 1.4, "harmonic_mean": 0.51}}}, "notes_on_the_results": {"notes_with_values_in_HSE06_unless_they_name_another_method": ["Be_Ga–F_N(0) is never the lowest charge (a negative U), by at least 0.39 eV: +1 and -1 are equal at 3.08 eV from the valence band's edge."]}, "run_times": ["HSE06 relaxation and search for lower electronic states in our DFT code, 3 runs (156 atoms): 22 to 31 s each on one H100.", "HSE06 in our DFT code: both charges' relaxations, the points of both curves, and the searches for lower electronic states (156 atoms): 164 s on one H100.", "HSE06 relaxation of the perfect supercell, and band edges in the primitive cell, in our DFT code (156 atoms): 16 s on one H200.", "HSE06 electron–phonon couplings with the band edges in our DFT code (156 atoms): 146 s on one H100.", "DD-r²SCAN in our DFT code: both charges' relaxations, the points of both curves, and the searches for lower electronic states (156 atoms): 224 s on one H100.", "DD-r²SCAN relaxation of the perfect supercell, and band edges in the primitive cell, in our DFT code (156 atoms): 23 s on one H200.", "HISS in our DFT code: both charges' relaxations, the points of both curves, and the searches for lower electronic states (156 atoms): 220 s on one H100.", "HISS relaxation of the perfect supercell, and band edges in the primitive cell, in our DFT code (156 atoms): 27 s on one H200.", "r²SCAN in our DFT code: both charges' relaxations, the points of both curves, and the searches for lower electronic states (156 atoms): 933 s on 32 vCPUs (AMD EPYC 9755).", "r²SCAN relaxation of the perfect supercell, and band edges in the primitive cell, in our DFT code (156 atoms): 24 s on 32 vCPUs (AMD EPYC)."]}